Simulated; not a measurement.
{"formula": "InAlTe2", "space_group": "I-42d", "property": "spin–orbit splittings at the band edges", "method": {"name": "r²SCAN with spin–orbit coupling", "program": "dft", "known_error": "In our tests on 11 semiconductors with no atom heavier than tellurium, r²SCAN's split-off energies were typically 5% under the measured ones (in Carrier and Wei, arXiv:cond-mat/0403409), while its gaps are usually too narrow, and its spin splittings have had only one test against measurement (Sakano et al., arXiv:1205.3005)."}, "notes": ["The bands, and so the gap, were made self-consistent with spin–orbit coupling, with no atom moved.", "Coordinates of k are in the reciprocal axes of the conventional cell.", "The remaining notes are on the crystal's structure and ground state.", "The gap in r²SCAN+rVV10 is typically 20 to 30% too narrow, by our tests."], "caution": "The crystal's structure or ground state is in some doubt; see the notes after the results.", "structure": {"cell": {"a": 7.775, "c": 8.699}, "sites": [["In", "4a", 0, 0, 0], ["Al", "4b", 0, 0, 0.5], ["Te", "8d", 0.322, 0.25, 0.125]], "relaxed_in": "r²SCAN+rVV10", "starting_structure": "a calculated one from the Alexandria database"}, "values": {"r²SCAN_gap_without_the_coupling_eV": 1.43, "r²SCAN_gap_with_the_coupling_eV": 1.34, "valence_top_at": "near k = (0.03, 0.01, 0.65)", "conduction_bottom_at": "near k = (0.55, 0, 0.01)", "valence_spin_splitting_meV": 19, "conduction_spin_splitting_meV": 130}, "ground_state": {"method": "r²SCAN+rVV10", "program": "dft", "energy_above_hull_meV_per_atom": 93, "magnetic_order": "none"}, "notes_on_the_results": {"notes": ["Without the coupling, neither edge is a threefold level that lies clear of the other bands, so no split-off energy is given.", "Spins at the valence edge: the band's two branches lie 19 meV apart. The edge is a valley away from the k-points at which time reversal makes them meet, so it has no linear coefficient. Of such points the band comes nearest to the edge at the zone-boundary point k = (0.5, 0, 0.5), 360 meV lower, near which its branches part by 2αk, with α of 0.63 eV Å roughly along [1 0 0], 0.22 roughly along [0 0 1], and 0.11 at right angles to both.", "Spins at the conduction edge: the band's two branches lie 134 meV apart. The edge is a valley away from the k-points at which time reversal makes them meet, so it has no linear coefficient.", "The remaining notes are on the crystal's structure and ground state.", "The crystal lies 93 meV per atom above another structure of this formula, one from Alexandria in space group I4/mcm."]}, "run_times": {"this_property": ["r²SCAN single point, 2 runs (8 atoms): 9 s (45 k-points) and 16 s (192 k-points) on 4 vCPUs (Intel Xeon).", "r²SCAN single point with band energies, 3 runs (8 atoms, 45 k-points): from 13 s (bands at 15 k-points) to 21 s (bands at 38 k-points) on 4 vCPUs (Intel Xeon), summing to 48 s.", "r²SCAN+SOC single point with band energies (8 atoms, 45 k-points, with a search for the band edges over many further k-points): 15 s on 16 vCPUs (AMD EPYC).", "Together these used 8.9 vCPU-minutes."]}}